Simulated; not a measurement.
{"formula": "Ca8MgRh2", "space_group": "C2/m", "property": "optical response and colour of a metal", "method": {"name": "r²SCAN", "program": "dft", "known_error": "In our tests on 21 metals, its reflectance near 633 nm missed the measured one by 4 percentage points in the median, but by 19 to 28 in copper, TiN and AuAl₂, and in an earlier test by 38 in VN."}, "notes": ["The spectrum is that of independent particles, without local fields or spin–orbit coupling. The free electrons' damping isn't calculated, but taken as 0.1 eV. The transitions between bands are smeared by 0.1 eV, and their lifetimes, which would smooth peaks and dips, are left out.", "A reflectance is a flat surface's at normal incidence, and the colour is that of its mirror reflection in daylight. They and ε are means over polarisations. The film is free-standing and has that mean ε, and the sunlight is AM1.5G. The sphere is far smaller than the wavelength, and a value for a range is a mean over photon energy.", "The lowest plasmon is taken as the first energy at which ε₁ rises through zero with an ε₂ under 2, or under 5 if that zero is sharp. The strongest peak of energy loss can lie far higher. Over 8 eV ε₁ often grazes zero, so the plasmon can be many eV wide, and another zero could have counted. Its energy hasn't been tested against measurement."], "values": {"unscreened_plasma_energy_of_free_electrons_eV": 2.73, "least_unscreened_plasma_energy_over_polarisations_eV": 2.6, "polarisation_of_plasmon_and_onset": "in the direction in which the crystal conducts best", "lowest_plasmon_eV": 8.86, "interband_onset_eV": null, "reflectance_percent": {"450 nm": 48, "550 nm": 59, "633 nm": 59, "650 nm": 59}, "permittivity_at_633_nm": {"ε1": -6.4, "ε2": 9.8}, "interband_ε2": {"0.5 eV": 80, "0.75 eV": 37, "1 eV": 30, "1.25 eV": 20, "1.5 eV": 13, "2 eV": 9.5, "3 eV": 5.3, "5 eV": 2.9}, "plasmonic_quality_−ε1/ε2_at_633_nm": 0.66, "colour_CIELAB": {"L*": 81, "a*": -1, "b*": 9, "C*": 9}, "sunlight_absorbed_by_an_opaque_piece_percent": 37, "daylight_through_a_10_nm_film_percent": 46, "width_of_hyperbolic_range_eV": 0.0, "absorption_of_a_small_sphere_in_water_um2_per_um3": {"400 to 700 nm": 39, "700 to 1350 nm": 7.2}, "mean_interband_ε2_from_800_to_2500_nm": 31}, "structure": {"cell": {"a": 9.126, "b": 13.517, "c": 5.765, "beta": 102.1}, "sites": [["Ca", "4g", 0, 0.2542, 0], ["Ca", "4i", 0.3903, 0, 0.2172], ["Ca", "8j", 0.1958, 0.1371, 0.579], ["Mg", "2a", 0, 0, 0], ["Rh", "4h", 0, 0.3164, 0.5]], "relaxed_in": "r²SCAN", "starting_structure": "a calculated one from the Alexandria database"}, "ground_state": {"method": "r²SCAN", "program": "dft", "energy_above_hull_meV_per_atom": 48, "magnetic_order": "none"}, "notes_on_the_results": {"notes": ["The free electrons' plasma energy is 2.73 eV (3.0 along c, 2.6 along b and 2.6 perpendicular to the bc plane). The plasmon is given for light polarised in the direction in which the crystal conducts best. With the transitions between bands, the lowest plasmon lies at 8.86 eV, where that polarisation's ε₁ rises through zero and ε₂, with the free electrons' part, is 0.65.", "For light polarised in the direction in which the crystal conducts best, the ε₂ of the transitions between bands is already over 1 at 0.3 eV, the lowest energy that is looked at, so no onset is given. A clear window, in which it stays under 1 just above the plasmon, is looked for only where the plasmon lies under 5 eV.", "At 633 nm, depending on the polarisation, the reflectance runs from 55 to 62%, a contrast of 7 points.", "The absorption of a small sphere of it in water has no strong, clear peak between 0.5 and 5 eV, but rises to 111 μm² per μm³ by 5 eV. The sphere's plasmon needs ε₁ near −3.5 and a small ε₂."]}, "run_times": {"this_property": ["r²SCAN single point with independent-particle optics (11 atoms, 200 k-points, 100-point k-mesh for the optics, 208 bands, k·p interpolation between the k-points): 66 s on 16 vCPUs (AMD EPYC)."]}}